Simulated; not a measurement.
{"formula": "Y3Pt7Ag2", "space_group": "R-3m", "property": "optical response and colour of a metal", "method": {"name": "r²SCAN", "program": "dft", "known_error": "In our tests on 21 metals, its reflectance near 633 nm missed the measured one by 4 percentage points in the median, but by 19 to 28 in copper, TiN and AuAl₂, and in an earlier test by 38 in VN."}, "notes": ["The spectrum is that of independent particles, without local fields or spin–orbit coupling. The free electrons' damping isn't calculated, but taken as 0.1 eV. The transitions between bands are smeared by 0.1 eV, and their lifetimes, which would smooth peaks and dips, are left out.", "A reflectance is a flat surface's at normal incidence, and the colour is that of its mirror reflection in daylight. They and ε are means over polarisations. The film is free-standing and has that mean ε, and the sunlight is AM1.5G. The sphere is far smaller than the wavelength, and a value for a range is a mean over photon energy. The dip is the lowest clear local minimum from 390 to 750 nm, and its place is only rough.", "The lowest plasmon is taken as the first energy at which ε₁ rises through zero with an ε₂ under 2, or under 5 if that zero is sharp."], "structure": {"cell": {"a": 5.427, "c": 26.4}, "sites": [["Y", "3a", 0, 0, 0], ["Y", "6c", 0, 0, 0.1389], ["Pt", "3b", 0, 0, 0.5], ["Pt", "18h", 0.1641, 0.8359, 0.247], ["Ag", "6c", 0, 0, 0.3339]], "relaxed_in": "r²SCAN", "starting_structure": "a guess, made by putting other elements into a known structure and scaling its cell"}, "values": {"unscreened_plasma_energy_of_free_electrons_eV": 2.94, "least_unscreened_plasma_energy_over_polarisations_eV": 2.77, "polarisation_of_plasmon_and_onset": "none, as they are those of the mean ε", "lowest_plasmon_eV": null, "interband_onset_eV": null, "reflectance_percent": {"450 nm": 63, "550 nm": 61, "633 nm": 58, "650 nm": 58}, "permittivity_at_633_nm": {"ε1": -1.3, "ε2": 22}, "dip_in_reflectance": {"wavelength_nm": 650, "reflectance_percent": 58}, "interband_ε2": {"0.5 eV": 84, "0.75 eV": 59, "1 eV": 44, "1.25 eV": 37, "1.5 eV": 31, "2 eV": 22, "3 eV": 11, "5 eV": 5.9}, "plasmonic_quality_−ε1/ε2_at_633_nm": 0.06, "colour_CIELAB": {"L*": 82, "a*": -2, "b*": -2, "C*": 3}, "sunlight_absorbed_by_an_opaque_piece_percent": 38, "daylight_through_a_10_nm_film_percent": 18, "width_of_hyperbolic_range_eV": 0.0, "absorption_of_a_small_sphere_in_water_um2_per_um3": {"400 to 700 nm": 15, "700 to 1350 nm": 4.5}, "mean_interband_ε2_from_800_to_2500_nm": 48}, "ground_state": {"method": "r²SCAN", "program": "dft", "energy_above_hull_meV_per_atom": 103, "magnetic_order": "none"}, "notes_on_the_results": {"notes": ["The free electrons' plasma energy is 2.94 eV (3.0 across c and 2.8 along c). The mean ε₁ first rises through zero at 0.96 eV, but with an ε₂ of 44 that is too damped to count as a plasmon. The mean ε has no plasmon up to 24 eV.", "The mean ε₂ of the transitions between bands is already over 1 at 0.3 eV, the lowest energy that is looked at, so no onset is given.", "At 633 nm, by axis, ε is 6.2 + 22i across c and −16 + 22i along c. Depending on the polarisation, it reflects 52% across c and 72% along c, a contrast of 20 points.", "The absorption of a small sphere of it in water has no strong, clear peak between 0.5 and 5 eV, but rises to 76 μm² per μm³ by 5 eV. The sphere's plasmon needs ε₁ near −3.5 and a small ε₂.", "From 1.29 eV to 2.33 eV, ε₁ is negative for one polarisation and positive for another, and that is the widest of several such stretches. But to count as hyperbolic it has to be larger in size than ε₂ in both, and no such range is 0.05 eV wide. Within that stretch it comes nearest at 1.96 eV, where ε is 6.2 + 22i across c and −16 + 21i along c."]}, "run_times": {"this_property": ["r²SCAN single point with independent-particle optics (12 atoms, 256 k-points, 215 bands, k·p interpolation between the k-points): 2.3 min on 4 vCPUs (AMD EPYC)."]}}